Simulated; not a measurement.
{"material": "amorphous SiO₂/largely crystalline HfO₂ with an oxide layer of 50% Be and 50% P, at 3.6×10¹⁴ cations/cm²", "family": "thinner and thicker dipole layers between amorphous silica and largely crystalline hafnia", "design": {"dopant": "P", "codopant": "Be", "share": 50, "cations": 4}, "added_cations_1e14_per_cm2": {"Be": 1.81, "P": 1.81}, "method": "Learned potentials made this structure. NEP89 quenched the two films, and PET-MAD relaxed them, and then, with every mass set to 25 u, melted the middle of the stack at 5000 K, held it at 3200 K for 4.5 ps, cooled it to 1400 K in 9 ps and then to 100 K, and relaxed it. r²SCAN at 500 eV (PAW, Γ point, dipole correction) then relaxed it for up to 12 steps, towards 0.12 eV/Å. Atoms tagged 0 stayed where the potentials put them, and those tagged 2 moved as one body. The undoped stacks' and crystalline oxides' values were calculated beforehand in the DFT code, with the same PAW files. A threshold shift is the vacuum step of a blank, which is the same stack with a layer of HfO₂, less this stack's. In trials with P alone, at eight cations a cell, no chain of bonds joined the silica to the hafnia in 3 of 16 cells. The shift of such a cell is that of two separate faces with the oxide between them, and not of a bonded gate stack. The blank's layer has as many cations as this one. What HSE06 adds to the blank is taken from a blank with eight. No cell was tested for whether bonds still join the silica to the hafnia.", "check_against_measurements": "At this dose the method failed its check. With La, Al and Y, mean shifts from the blank were 0.165 V off, where predicting no shift gives 0.166, though the three came out in the measured order. From the stack with no layer, which wasn't the check's zero, they were 0.05 V off. The measured values were interpolated or scaled from other doses, and the other elements and quantities are unchecked at this one. No measured shift was compared for Be. No measured shift was compared for P.", "limits": "There is no silicon channel, gate metal or fixed charge, and the layer was put at the interface by hand. The potentials have no explicit long-range electrostatics. PET-MAD's energies favour large dipoles more than r²SCAN's do, so it probably exaggerates differences between layers. The slab's free faces can set its gap. The melt's height is fixed by an assumed volume for each oxide, which the added thickness mostly repeats.", "note": "This is one small glass. Its step scatters from glass to glass by 0.6 to 1.2 V, depending on the layer, so only the mean of many is a prediction. A state's shares are as the DFT code divides it among the atoms, and another division would give other shares.", "zero_of_the_shifts": "The blank only adds HfO₂ to HfO₂, which should shift nothing, yet its vacuum step lies 0.21 ± 0.05 V from that of the stack with no layer, for an unknown cause. So the zero of these shifts is unsure by about that much, and those from the blank were mostly more negative than the measured ones. This layer's mean shift is negative from the blank and positive from the stack with no layer, so the calculation doesn't show which way it moves a threshold.", "threshold_shift_of_all_cells_V": {"mean": -0.17, "standard_error": 0.089, "cells": 127, "mean_from_the_stack_with_no_layer": 0.041}, "r2SCAN": {"vacuum_step_hafnia_less_silica_eV": -1.257, "slab_gap_eV": 3.972, "highest_filled_state_shares": {"O": 0.95, "Si": 0.0, "Hf": 0.05, "P": 0.0, "Be": 0.0}, "lowest_empty_state_shares": {"O": 0.38, "Si": 0.0, "Hf": 0.62, "P": 0.0, "Be": 0.0}, "threshold_shift_V": 0.007, "largest_force_left_eV_per_angstrom": 0.096, "dopants": {"Be": {"effective_coordination_number": 3.1, "oxygen_bond_angstrom": 1.577, "share_of_its_oxygens_on_Si": 0.71, "share_of_its_oxygens_on_Hf": 0.43}, "P": {"effective_coordination_number": 3.95, "oxygen_bond_angstrom": 1.534, "share_of_its_oxygens_on_Si": 0.25, "share_of_its_oxygens_on_Hf": 0.62}}, "Si_O_Si_bridges": 41, "oxygens_on_one_Si": 14, "O_O_bonds": 0}, "structure_from_the_learned_potentials": {"cell_angstrom": [10.5, 10.5, 28.0], "elements": "O O Si O O O O O O Si Si Si Si O O Si O Si O O O Si Si O O Si O O Si O O O O Si O Si Si O O Si O O O O O O O O Si O O O Si O O O O Si Si Si Si O Si Si O O O O O Si O O Hf O O Hf O Hf Hf O O O Hf Hf O O Hf O Hf O Hf O O O Hf O Hf O O O O O Hf O O O O O O O O O O O O O O O O Hf O O Hf Hf O O O Hf O O Hf Hf O O O Hf O O Hf Hf O Hf Hf Hf O O O P Be O P Be O O O", "tags": "11001001010010001110111011101010100111100110100101100101011000010011101021212121212121112222221211111221222211121111211111121122221122221221212211111111111", "positions_angstrom": [[1.014, 3.915, 12.676], [4.282, 8.522, 10.048], [0.344, 5.976, 6.363], [9.718, 9.804, 5.552], [4.088, 3.989, 10.71], [4.152, 6.838, 8.05], [7.251, 0.693, 5.436], [9.889, 4.472, 10.677], [0.529, 8.757, 7.671], [7.093, 9.703, 13.025], [0.458, 9.596, 9.043], [3.5, 6.407, 6.623], [2.386, 3.522, 13.333], [6.832, 5.11, 6.914], [0.654, 3.058, 8.095], [5.507, 4.121, 6.782], [6.884, 10.437, 9.89], [9.538, 8.549, 11.374], [7.905, 5.588, 9.306], [6.113, 8.684, 8.056], [2.886, 2.238, 8.973], [4.254, 2.984, 9.472], [8.684, 5.565, 10.726], [4.323, 5.068, 6.166], [4.347, 5.924, 16.799], [2.909, 8.394, 10.949], [5.534, 2.851, 12.953], [5.189, 3.599, 8.29], [1.279, 2.038, 9.141], [5.562, 2.706, 5.91], [7.705, 5.168, 11.943], [8.28, 10.356, 7.64], [8.674, 9.297, 16.687], [6.818, 10.139, 8.323], [4.544, 0.043, 5.52], [3.275, 9.23, 13.8], [0.334, 8.73, 14.026], [6.226, 0.37, 12.322], [9.678, 9.35, 9.983], [5.759, 1.071, 6.073], [3.595, 9.379, 7.67], [10.038, 3.213, 18.777], [4.927, 1.731, 10.422], [9.48, 6.137, 7.293], [3.167, 9.427, 12.212], [8.721, 3.647, 7.644], [3.735, 7.748, 5.661], [1.703, 8.983, 9.99], [0.486, 8.895, 6.036], [0.785, 2.27, 10.665], [9.283, 7.017, 11.029], [1.92, 6.02, 6.841], [4.563, 8.34, 8.474], [8.987, 1.32, 16.183], [1.916, 9.595, 5.592], [2.999, 8.672, 18.911], [0.292, 7.362, 5.467], [6.389, 1.117, 10.859], [8.82, 10.366, 15.462], [8.717, 0.44, 6.168], [3.476, 9.358, 6.042], [0.119, 4.393, 5.885], [10.071, 3.192, 6.879], [10.455, 3.279, 11.621], [9.642, 1.796, 6.166], [0.574, 0.648, 8.667], [3.042, 4.973, 13.764], [9.354, 2.667, 12.615], [1.866, 8.906, 14.501], [8.234, 5.179, 7.781], [8.331, 9.273, 12.142], [5.866, 0.78, 7.67], [6.508, 6.071, 21.037], [6.646, 8.561, 18.468], [4.76, 7.185, 20.746], [8.371, 4.768, 18.317], [6.507, 4.698, 22.509], [2.904, 7.307, 17.471], [1.261, 3.408, 22.137], [6.296, 6.947, 15.099], [3.01, 4.698, 22.508], [2.678, 5.928, 18.895], [8.26, 8.658, 22.133], [6.19, 6.975, 17.229], [1.262, 9.913, 20.55], [1.954, 3.417, 17.243], [7.508, 3.405, 12.703], [10.092, 10.075, 14.526], [3.008, 6.071, 21.035], [3.009, 9.948, 22.509], [10.01, 0.825, 21.033], [10.009, 4.701, 22.51], [3.01, 2.258, 22.564], [6.51, 7.507, 22.562], [1.388, 9.967, 18.429], [1.261, 4.662, 20.553], [0.031, 2.16, 17.143], [5.129, 6.133, 12.949], [6.632, 5.796, 18.825], [1.664, 5.935, 16.45], [6.442, 0.615, 18.806], [8.258, 4.663, 20.554], [8.26, 3.407, 22.137], [10.01, 6.04, 18.88], [10.01, 2.259, 22.561], [3.009, 7.507, 22.56], [4.76, 1.936, 20.747], [10.01, 7.51, 22.561], [8.169, 6.421, 16.954], [1.275, 0.713, 16.924], [9.972, 0.399, 18.813], [8.258, 9.912, 20.549], [7.344, 2.372, 10.98], [2.603, 2.812, 14.832], [7.52, 10.181, 14.493], [3.152, 0.614, 18.848], [8.259, 7.187, 20.745], [7.1, 3.463, 17.249], [4.61, 8.457, 17.025], [3.113, 4.553, 15.954], [0.925, 8.213, 17.408], [6.123, 1.598, 15.684], [10.126, 6.752, 16.555], [6.509, 0.822, 21.036], [2.814, 6.934, 11.627], [10.179, 7.429, 14.728], [10.009, 9.951, 22.503], [1.261, 8.658, 22.133], [4.759, 9.909, 20.552], [1.261, 1.939, 20.746], [8.038, 10.004, 18.473], [1.057, 4.715, 18.474], [4.76, 4.66, 20.551], [6.51, 2.257, 22.562], [6.51, 9.948, 22.508], [4.76, 8.655, 22.135], [7.384, 3.614, 14.784], [8.259, 1.938, 20.745], [3.009, 0.822, 21.037], [4.459, 1.88, 14.354], [1.259, 7.187, 20.744], [4.709, 9.832, 18.529], [10.009, 6.073, 21.037], [4.76, 3.406, 22.135], [9.992, 4.643, 16.798], [6.142, 8.389, 13.063], [4.004, 10.499, 14.448], [6.499, 3.079, 15.906], [4.461, 2.885, 11.744], [5.001, 3.62, 15.7], [5.47, 7.263, 13.881], [3.583, 6.013, 12.559], [4.087, 7.874, 14.303], [3.225, 2.362, 12.58], [0.284, 8.643, 12.411]]}, "structure_after_r2SCAN": {"cell_angstrom": [10.5, 10.5, 28.0], "elements": "O O Si O O O O O O Si Si Si Si O O Si O Si O O O Si Si O O Si O O Si O O O O Si O Si Si O O Si O O O O O O O O Si O O O Si O O O O Si Si Si Si O Si Si O O O O O Si O O Hf O O Hf O Hf Hf O O O Hf Hf O O Hf O Hf O Hf O O O Hf O Hf O O O O O Hf O O O O O O O O O O O O O O O O Hf O O Hf Hf O O O Hf O O Hf Hf O O O Hf O O Hf Hf O Hf Hf Hf O O O P Be O P Be O O O", "tags": "11001001010010001110111011101010100111100110100101100101011000010011101021212121212121112222221211111221222211121111211111121122221122221221212211111111111", "positions_angstrom": [[0.862, 4.04, 12.676], [4.28, 8.56, 10.044], [0.344, 5.976, 6.363], [9.718, 9.804, 5.552], [4.051, 4.063, 10.668], [4.152, 6.838, 8.05], [7.251, 0.693, 5.436], [9.793, 4.533, 10.661], [0.529, 8.757, 7.671], [7.034, 9.846, 12.986], [0.458, 9.596, 9.043], [3.5, 6.407, 6.623], [2.242, 3.721, 13.347], [6.832, 5.11, 6.914], [0.654, 3.058, 8.095], [5.507, 4.121, 6.782], [6.869, 10.503, 9.877], [9.468, 8.632, 11.366], [7.88, 5.658, 9.279], [6.113, 8.684, 8.056], [2.844, 2.266, 8.996], [4.215, 3.024, 9.461], [8.608, 5.644, 10.723], [4.323, 5.068, 6.166], [4.143, 6.252, 16.769], [2.9, 8.499, 10.938], [5.433, 2.94, 12.938], [5.189, 3.599, 8.29], [1.244, 2.048, 9.163], [5.562, 2.706, 5.91], [7.59, 5.238, 11.907], [8.28, 10.356, 7.64], [8.555, 9.663, 16.673], [6.818, 10.139, 8.323], [4.544, 0.043, 5.52], [3.179, 9.44, 13.76], [0.224, 8.988, 13.989], [6.157, 0.48, 12.269], [9.647, 9.348, 9.938], [5.759, 1.071, 6.073], [3.595, 9.379, 7.67], [9.802, 3.611, 18.757], [4.854, 1.774, 10.408], [9.48, 6.137, 7.293], [3.124, 9.585, 12.164], [8.721, 3.647, 7.644], [3.735, 7.748, 5.661], [1.697, 9.035, 9.976], [0.486, 8.895, 6.036], [0.699, 2.327, 10.669], [9.208, 7.082, 11.098], [1.92, 6.02, 6.841], [4.563, 8.34, 8.474], [8.84, 1.666, 16.036], [1.916, 9.595, 5.592], [2.78, 9.051, 18.834], [0.292, 7.362, 5.467], [6.33, 1.199, 10.809], [8.727, 10.668, 15.4], [8.717, 0.44, 6.168], [3.476, 9.358, 6.042], [0.119, 4.393, 5.885], [10.071, 3.192, 6.879], [10.351, 3.341, 11.608], [9.642, 1.796, 6.166], [0.574, 0.648, 8.667], [2.879, 5.188, 13.745], [9.245, 2.732, 12.605], [1.767, 9.116, 14.463], [8.234, 5.179, 7.781], [8.271, 9.391, 12.113], [5.866, 0.78, 7.67], [6.275, 6.487, 20.976], [6.446, 8.944, 18.406], [4.526, 7.6, 20.685], [8.16, 5.123, 18.28], [6.274, 5.114, 22.448], [2.688, 7.672, 17.399], [1.028, 3.823, 22.076], [6.17, 7.171, 15.107], [2.777, 5.114, 22.447], [2.452, 6.325, 18.847], [8.027, 9.073, 22.072], [5.987, 7.322, 17.203], [1.029, 10.328, 20.49], [1.768, 3.763, 17.246], [7.407, 3.489, 12.676], [10.013, 10.355, 14.477], [2.775, 6.487, 20.974], [2.776, 10.364, 22.448], [9.776, 1.24, 20.972], [9.776, 5.116, 22.449], [2.777, 2.673, 22.503], [6.277, 7.923, 22.501], [1.161, 10.339, 18.364], [1.028, 5.078, 20.492], [-0.204, 2.534, 17.108], [5.032, 6.287, 12.983], [6.404, 6.154, 18.781], [1.47, 6.255, 16.402], [6.213, 1.003, 18.745], [8.025, 5.078, 20.493], [8.027, 3.823, 22.076], [9.804, 6.42, 18.814], [9.776, 2.675, 22.5], [2.776, 7.922, 22.499], [4.526, 2.352, 20.686], [9.776, 7.926, 22.5], [7.973, 6.757, 16.932], [1.044, 1.088, 16.866], [9.749, 0.829, 18.747], [8.025, 10.328, 20.488], [7.254, 2.481, 10.934], [2.45, 3.056, 14.856], [7.436, 10.406, 14.434], [2.921, 0.99, 18.778], [8.026, 7.602, 20.685], [6.938, 3.775, 17.216], [4.408, 8.805, 16.977], [2.941, 4.854, 15.953], [0.718, 8.57, 17.351], [5.964, 1.865, 15.712], [9.926, 7.076, 16.524], [6.276, 1.237, 20.976], [2.748, 7.067, 11.64], [9.997, 7.731, 14.693], [9.776, 10.366, 22.442], [1.028, 9.073, 22.072], [4.526, 10.325, 20.491], [1.028, 2.354, 20.685], [7.809, 10.395, 18.419], [0.852, 5.083, 18.432], [4.527, 5.076, 20.49], [6.277, 2.673, 22.502], [6.277, 10.364, 22.447], [4.527, 9.071, 22.074], [7.223, 3.845, 14.744], [8.026, 2.354, 20.684], [2.776, 1.237, 20.976], [4.304, 2.114, 14.383], [1.026, 7.603, 20.684], [4.48, 10.212, 18.469], [9.775, 6.488, 20.976], [4.527, 3.822, 22.074], [9.797, 4.961, 16.744], [6.086, 8.529, 13.035], [3.871, 10.726, 14.42], [6.336, 3.359, 15.881], [4.362, 2.999, 11.745], [4.843, 3.903, 15.675], [5.371, 7.452, 13.868], [3.492, 6.179, 12.593], [3.996, 8.093, 14.262], [3.104, 2.578, 12.6], [0.218, 8.826, 12.381]]}, "run_times": ["melt and quench of 2 cells with the learned potential PET-MAD, 64 runs (155 atoms): 3,953 to 5,178 s each on 4 vCPUs (AMD EPYC).", "r²SCAN relaxation, 128 runs (155 atoms): 99 to 904 s each on 16 vCPUs (AMD EPYC, Intel Xeon).", "HSE06 single point, 3 runs (155 atoms): 358 to 512 s each on 16 vCPUs (AMD EPYC)."]}